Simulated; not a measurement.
{"formula": "YNi3Si2", "space_group": "P6/mmm", "property": "magnetic ground state among collinear orders", "method": {"name": "r²SCAN", "program": "dft", "known_error": "On metals of V to Ni other than oxides and halides in our tests, it told rightly whether a magnet has a net moment or is an antiferromagnet in 82 of 96, made strong magnets' net moments 14% too large on average, and gave moments to 13 of 22 that have no magnetic order. Its competing phases and elements may have used any of our builds. Put on one zero, their energies agreed within 0.13 meV per atom in nine of ten, but about one magnetic run in fifty ended in another state."}, "notes": ["The moments are spins alone, and a site's is that within a sphere whose radius is about 0.4 of its atom's shortest bond.", "Moments that are too large can reverse the polarisation's sign, as they do in iron.", "This is the lowest state found from seven collinear starts.", "In our tests r²SCAN made most magnetic metals' net moments too large, a few by over half. A weak moment can be several times too large, and even a large one may not be real."], "caution": "Some of these results are doubtful; see the notes after them.", "structure": {"cell": {"a": 5.141, "c": 3.597}, "sites": [["Y", "1a", 0, 0, 0], ["Ni", "3g", 0.5, 0, 0.5], ["Si", "2c", "1/3", "2/3", 0]], "relaxed_in": "r²SCAN", "starting_structure": "a calculated one from the Alexandria database"}, "values": {"magnetic_order": "ferromagnetic", "kind_of_order_is_decided_in_this_method": true, "net_moment_μB_per_formula_unit": 0.77, "magnetisation_T": 0.11, "site_moments_μB": {"Y": 0.04, "Ni": 0.24}, "spin_polarisation_at_fermi_level_percent": -3}, "ground_state": {"method": "r²SCAN", "program": "dft", "energy_above_hull_meV_per_atom": 51}, "notes_on_the_results": {"notes": ["The polarisation is averaged over about 0.1 eV, and is negative since it favours the minority spin.", "The crystal lies 51 meV per atom above another structure of this formula, one from Alexandria in space group C2/m.", "DFT often gives a metal weak moments that the real one lacks, so this one's may not be real."]}}